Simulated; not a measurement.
{"formula": "NaYP2S6", "space_group": "P-1", "property": "effective masses", "method": {"name": "r²SCAN without spin–orbit coupling or phonons, as the bare bands' conductivity masses, averaged over each edge's carriers at 300 K", "program": "The DFT code and BoltzTraP2 26.3.1", "known_error": "In our tests against HSE06 with spin–orbit coupling, r²SCAN's mean masses were 8% off for the electrons of 12 semiconductors and 13% off for the holes of nine, which were mostly too light."}, "notes": ["A carrier's mass is the harmonic mean over directions.", "The distance to the next band is the least at one k-point, among the states within 0.1 eV of the edge.", "Coordinates of k are in the reciprocal axes of the conventional cell.", "The remaining notes are on the crystal's structure and ground state.", "The gap in r²SCAN is typically 20 to 30% too narrow, by our tests."], "caution": "Some of these results are doubtful; see the notes after them.", "structure": {"cell": {"a": 6.937, "b": 7.16, "c": 9.172, "alpha": 87.09, "beta": 87.99, "gamma": 87.8}, "sites": [["Na", "2i", 0.0307, 0.1019, 0.2228], ["Y", "2i", 0.4781, 0.619, 0.248], ["P", "2i", 0.148, 0.5391, 0.5282], ["P", "2i", 0.4343, 0.8925, 0.9355], ["S", "2i", 0.1479, 0.5343, 0.7488], ["S", "2i", 0.1963, 0.7891, 0.4275], ["S", "2i", 0.2065, 0.8003, 0.0595], ["S", "2i", 0.3325, 0.3367, 0.4508], ["S", "2i", 0.3573, 0.317, 0.0617], ["S", "2i", 0.372, 0.0188, 0.7414]], "relaxed_in": "r²SCAN", "starting_structure": "a calculated one from the Open Quantum Materials Database"}, "values": {"electron_mass_mₑ": 1.2, "electron_masses_by_direction_mₑ": {"at 40° from the normal to the ab plane": 0.74, "at 7° from the normal to the bc plane": 1.5, "at 41° from b": 2.0}, "electron_density_of_states_mass_mₑ": 1.3, "effective_density_of_conduction_states_at_300_K_per_cm3": 3.7e+19, "conduction_bottom_at": "zone-boundary point k = (0.5, 0, 0.5)", "distance_to_the_next_conduction_band_eV": 0.29, "hole_mass_mₑ": 2.1, "hole_masses_by_direction_mₑ": {"at 42° from the normal to the ab plane": 1.1, "at 46° from a": 2.6, "at 35° from the normal to the ac plane": 9.4}, "hole_density_of_states_mass_mₑ": 4.8, "effective_density_of_valence_states_at_300_K_per_cm3": 2.6e+20, "valence_top_at": "Γ", "distance_to_the_next_valence_band_eV": 0.06}, "ground_state": {"method": "r²SCAN", "program": "dft", "energy_above_hull_meV_per_atom": 0, "magnetic_order": "none"}, "notes_on_the_results": {"notes": ["HSE06 puts the valence top at zone-boundary point k = (0.5, 0.5, 0), so the holes' masses may differ from these."]}, "run_times": {"this_property": ["r²SCAN single point with band energies, 5 runs (20 atoms, 24 k-points): from 10 s (bands at 61 k-points) to 25 s (bands at 320 k-points) on 16 vCPUs (AMD EPYC), summing to 98 s.", "BoltzTraP2, band interpolation and Boltzmann transport (20 atoms, 6 bands, 585 irreducible k-points): 7 s on 4 vCPUs (AMD EPYC).", "Together these used 27 vCPU-minutes."]}}